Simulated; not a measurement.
{"formula": "Nb3Se5Cl7", "space_group": "P2_1/m", "property": "formation and cohesive energy", "units": {"formation energy": "eV per atom", "cohesive energy": "eV per atom"}, "notes": ["The measured volume is a single paper's, mostly at room temperature, and other papers' can differ from it by 1 or 2%.", "These energies are for 0 K, without zero-point motion, and without spin–orbit coupling unless their method names it.", "The starting structure is a measured one from the Crystallography Open Database, with 30 atoms in the primitive cell.", "A method without structure_from relaxed the crystal itself. Its time sums all of its runs on this crystal, with any search of magnetic orders. A method with structure_from starts from that ground state, whose runs its time leaves out, and so does one with relaxed_again_from, which then relaxes the crystal by its own method. Runs on elements and free atoms, which many crystals share, are mostly left out too. Machines differ, so like runs' times can differ severalfold. K-points are counted before symmetry."], "caution": "Some of these results are doubtful; see the notes after them.", "calculated": {"the local density approximation": [{"method": "LDA", "program": "our DFT code", "notes": ["Its PAW files were made for PBE, and in tests two programs' LDA formation energies typically differed by 0.01 eV per atom, and by 0.02 in oxides."], "values": {"formation energy": -1.15}, "volume_above_measured_percent": -6.6, "vCPU_hours": 0.52, "longest_run": "Our DFT code, LDA single point (30 atoms, 18 k-points, spin-polarised, light settings): 38 s on 4 vCPUs (AMD EPYC)"}], "GGAs": [{"method": "BLYP", "program": "our DFT code", "caution": "Some of these results are doubtful; see the notes after them.", "values": {"formation energy": -1.065}, "volume_above_measured_percent": 201.0, "vCPU_hours": 1.2, "longest_run": "Our DFT code, BLYP relaxation (30 atoms, 12 k-points, 28 steps): 1.8 min on 16 vCPUs (AMD EPYC)"}, {"method": "PBE", "program": "VASP 6.6.1", "caution": "Some of these results are doubtful; see the notes after them.", "values": {"formation energy": -1.037}, "volume_above_measured_percent": 27.6}, {"method": "PBE", "program": "our DFT code", "caution": "Some of these results are doubtful; see the notes after them.", "values": {"formation energy": -1.044}, "volume_above_measured_percent": 27.8, "vCPU_hours": 0.65, "longest_run": "Our DFT code, PBE single point with band energies (30 atoms, 12 k-points, bands at 55 k-points): 60 s on 16 vCPUs (Intel Xeon)"}, {"method": "PBEsol", "program": "our DFT code", "values": {"formation energy": -1.058}, "volume_above_measured_percent": 4.3, "vCPU_hours": 0.69, "longest_run": "Our DFT code, PBEsol single point (30 atoms, 12 k-points, spin-polarised): 31 s on 4 vCPUs (AMD EPYC)"}, {"method": "PBEsol", "program": "VASP 6.6.1", "values": {"formation energy": -1.051}, "volume_above_measured_percent": 4.4}, {"method": "revPBE", "program": "our DFT code", "caution": "Some of these results are doubtful; see the notes after them.", "values": {"formation energy": -0.991}, "volume_above_measured_percent": 82.5, "vCPU_hours": 0.59, "longest_run": "Our DFT code, revPBE relaxation (30 atoms, 12 k-points, 21 steps): 56 s on 16 vCPUs (AMD EPYC)"}, {"method": "RPBE", "program": "our DFT code", "caution": "Some of these results are doubtful; see the notes after them.", "values": {"formation energy": -0.993}, "volume_above_measured_percent": 56.2, "vCPU_hours": 0.92, "longest_run": "Our DFT code, RPBE single point with band energies (30 atoms, 8 k-points, bands at 22 k-points): 68 s on 16 vCPUs (Intel Xeon)"}], "GGAs with dispersion forces": [{"method": "BEEF-vdW", "program": "VASP 6.6.1", "values": {"formation energy": -1.079}, "volume_above_measured_percent": 15.2}, {"method": "optB86b-vdW", "program": "VASP 6.6.1", "values": {"formation energy": -1.133}, "volume_above_measured_percent": -0.5}, {"method": "optB88-vdW", "program": "VASP 6.6.1", "values": {"formation energy": -1.159}, "volume_above_measured_percent": 1.2}, {"method": "PBE+D3", "program": "our DFT code", "values": {"formation energy": -1.05}, "volume_above_measured_percent": -1.5, "vCPU_hours": 0.88, "longest_run": "Our DFT code, PBE+D3 relaxation (30 atoms, 12 k-points, 9 steps): 53 s on 16 vCPUs (Intel Xeon)"}, {"method": "rev-vdW-DF2", "program": "VASP 6.6.1", "values": {"formation energy": -1.108}, "volume_above_measured_percent": -0.1}, {"method": "revPBE+D3", "program": "our DFT code", "values": {"formation energy": -1.011}, "volume_above_measured_percent": -5.3, "vCPU_hours": 0.5, "longest_run": "Our DFT code, revPBE+D3 single point (30 atoms, 12 k-points, spin-polarised): 31 s on 4 vCPUs (AMD EPYC)"}, {"method": "rVV10", "program": "VASP 6.6.1", "values": {"formation energy": -1.109}, "volume_above_measured_percent": 1.6}, {"method": "vdW-DF-cx", "program": "VASP 6.6.1", "values": {"formation energy": -1.102}, "volume_above_measured_percent": -1.0}, {"method": "vdW-DF2", "program": "VASP 6.6.1", "values": {"formation energy": -1.153}, "volume_above_measured_percent": 11.5}, {"method": "vdW-DF3-opt2", "program": "VASP 6.6.1", "values": {"formation energy": -1.126}, "volume_above_measured_percent": -1.7}], "meta-GGAs": [{"method": "LAK", "program": "VASP 6.6.1", "values": {"formation energy": -1.267}, "volume_above_measured_percent": 7.5}, {"method": "MS2", "program": "VASP 6.6.1", "values": {"formation energy": -1.084}, "volume_above_measured_percent": 12.4}, {"method": "revTPSS", "program": "VASP 6.6.1", "notes": ["In our tests this functional took one or more elements, which it isn't run on, to energies that seem too low by over 0.1 eV per atom. A compound could do the same."], "caution": "Some of these results are doubtful; see the notes after them.", "values": {"formation energy": -1.045}, "volume_above_measured_percent": 26.9}, {"method": "r²SCAN", "program": "our DFT code", "values": {"formation energy": -1.208, "cohesive energy": 3.94}, "volume_above_measured_percent": 8.8, "vCPU_hours": 1.7, "longest_run": "Our DFT code, r²SCAN relaxation (30 atoms, 12 k-points, 10 steps): 1.8 min on 16 vCPUs (Intel Xeon)"}, {"method": "r²SCAN", "program": "VASP 6.6.1", "values": {"formation energy": -1.206, "cohesive energy": 3.93}, "volume_above_measured_percent": 8.7}, {"method": "r²SCAN", "program": "ABINIT 10.8.3", "values": {"formation energy": -1.206}, "volume_above_measured_percent": 8.6}, {"method": "r²SCAN+D3", "program": "our DFT code", "values": {"formation energy": -1.22}, "volume_above_measured_percent": 0.7, "vCPU_hours": 0.64, "longest_run": "Our DFT code, r²SCAN+D3 relaxation (30 atoms, 12 k-points, 11 steps): 65 s on 16 vCPUs (Intel Xeon)"}, {"method": "r²SCAN+D4", "program": "our DFT code", "values": {"formation energy": -1.236}, "volume_above_measured_percent": 2.9, "vCPU_hours": 1.0, "longest_run": "Our DFT code, r²SCAN+D4 single point with band energies (30 atoms, 12 k-points, bands at 69 k-points): 2.2 min on 16 vCPUs (Intel Xeon)"}, {"method": "r²SCAN+rVV10", "program": "our DFT code", "values": {"formation energy": -1.24, "cohesive energy": 4.11}, "volume_above_measured_percent": 0.4, "vCPU_hours": 1.0, "longest_run": "Our DFT code, r²SCAN+rVV10 single point with band energies (30 atoms, 12 k-points, bands at 70 k-points): 87 s on 16 vCPUs (Intel Xeon)"}, {"method": "r²SCAN-L", "program": "VASP 6.6.1", "notes": ["In our tests this functional took one or more elements, which it isn't run on, to energies that seem too low by over 0.1 eV per atom. A compound could do the same."], "values": {"formation energy": -1.171}, "volume_above_measured_percent": 7.6}, {"method": "SCAN", "program": "VASP 6.6.1", "values": {"formation energy": -1.2}, "volume_above_measured_percent": 6.2}], "hybrid functionals": [{"method": "B3LYP", "program": "our DFT code", "caution": "Some of these results are doubtful; see the notes after them.", "values": {"formation energy": -1.165}, "volume_above_measured_percent": 140.5, "vCPU_hours": 14, "longest_run": "Our DFT code, B3LYP relaxation (30 atoms, 8 k-points, 26 steps): 21 min on 32 vCPUs (Intel Xeon)"}, {"method": "HSE06", "program": "our DFT code", "caution": "Some of these results are doubtful; see the notes after them.", "values": {"formation energy": -1.139}, "volume_above_measured_percent": 24.9, "vCPU_hours": 4.7, "longest_run": "Our DFT code, HSE06 relaxation (30 atoms, 8 k-points, 14 steps): 5.3 min on 32 vCPUs (Intel Xeon)"}, {"method": "HSE06", "program": "VASP 6.6.1", "caution": "Some of these results are doubtful; see the notes after them.", "values": {"formation energy": -1.133}, "volume_above_measured_percent": 24.8}, {"method": "HSE06+D3", "program": "our DFT code", "values": {"formation energy": -1.124}, "volume_above_measured_percent": -4.9, "vCPU_hours": 3.6, "longest_run": "Our DFT code, HSE06+D3 relaxation (30 atoms, 8 k-points, 8 steps): 3.0 min on 32 vCPUs (Intel Xeon)"}, {"method": "HSEsol", "program": "our DFT code", "values": {"formation energy": -1.162}, "volume_above_measured_percent": 6.5, "vCPU_hours": 11, "longest_run": "Our DFT code, HSEsol relaxation (30 atoms, 8 k-points, 10 steps): 14 min on 32 vCPUs (AMD EPYC)"}, {"method": "PBE0", "program": "our DFT code", "caution": "Some of these results are doubtful; see the notes after them.", "values": {"formation energy": -1.152}, "volume_above_measured_percent": 25.6, "vCPU_hours": 3.8, "longest_run": "Our DFT code, PBE0 relaxation (30 atoms, 8 k-points, 13 steps): 3.7 min on 32 vCPUs (AMD EPYC)"}, {"method": "r²SCAN0", "program": "our DFT code", "values": {"formation energy": -1.261}, "volume_above_measured_percent": 9.0, "vCPU_hours": 2.6, "longest_run": "Our DFT code, r²SCAN0 relaxation (30 atoms, 8 k-points, 8 steps): 2.1 min on 32 vCPUs (AMD EPYC)"}, {"method": "r²SCANh", "program": "our DFT code", "values": {"formation energy": -1.23}, "volume_above_measured_percent": 9.0, "vCPU_hours": 3.9, "longest_run": "Our DFT code, r²SCANh relaxation (30 atoms, 8 k-points, 8 steps): 3.7 min on 32 vCPUs (Intel Xeon)"}]}, "without_a_value": [{"methods": ["AM05 in VASP"], "why": "It gave no result. The electrons did not reach self-consistency."}, {"methods": ["OFR2 in VASP"], "why": "Our set-up doesn't run it."}], "notes_on_the_results": {"notes_on_several_methods": [{"methods": ["BLYP", "PBE", "revPBE", "RPBE", "revTPSS", "B3LYP", "HSE06", "PBE0"], "note": "Its relaxation moved far from the starting structure, so its bonding may differ from the real crystal's."}, {"methods": ["BLYP", "PBE", "revPBE", "RPBE", "revTPSS", "B3LYP", "HSE06", "PBE0"], "note": "Its layers, chains or molecules are all but unbound in this functional, so its volume probably depends on where the relaxation stopped."}]}}